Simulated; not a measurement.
{"formula": "Sr2HfNbO6", "space_group": "P4/mmm", "property": "magnetic moments under pressure", "method": {"name": "r²SCAN, from cells of slightly less and more volume with the shape and atoms relaxed, at 0 K", "program": "dft", "known_error": "In our tests of r²SCAN on three strongly magnetic metals, the net moment's fall with pressure was within 12% of the measured one in two of them, but three times too small in YFe₂, and in 29 crystals whose d ln m/d ln V was 1 or more, another meta-GGA found no magnetic order in half, and typically differed by a factor of two in the rest."}, "notes": ["The values leave out spin–orbit coupling.", "The remaining notes are on the crystal's structure and ground state.", "Without a U, r²SCAN can turn an insulating oxide or halide with moments into a metal.", "r²SCAN can give a metal moments that are too large, or that the real one lacks, and can choose the wrong order."], "values": {"log_moment_slope_with_log_volume": 1.0, "hydrostatic_bulk_modulus_GPa": 180}, "structure": {"cell": {"a": 4.076, "c": 8.181}, "sites": [["Sr", "2g", 0, 0, 0.2525], ["Hf", "1c", 0.5, 0.5, 0], ["Nb", "1d", 0.5, 0.5, 0.5], ["O", "2e", 0, 0.5, 0.5], ["O", "2f", 0, 0.5, 0], ["O", "2h", 0.5, 0.5, 0.2526]], "relaxed_in": "r²SCAN", "starting_structure": "a calculated one from the Alexandria database"}, "ground_state": {"method": "r²SCAN", "program": "dft", "energy_above_hull_meV_per_atom": 42, "magnetic_order": "antiferromagnetic"}, "notes_on_the_results": {"notes": ["With 2% less and more volume (steps of 0.02 in ln V), and the shape and atoms relaxed, in the same magnetic order, the pressure changes by +3.75 and −3.44 GPa, which is a bulk modulus of 180 GPa. Each 1% of volume changes a by 0.33% and c by 0.35%.", "The integral of the spin density's size, which is 0.07 μB per atom, changes by −2.06% when squeezed and by +1.96% when stretched, so d ln m/d ln V is 1.00."]}, "run_times": {"this_property": ["r²SCAN relaxation in a fixed cell, 5 runs (20 atoms, 324 k-points, spin-polarised): from 20 s (1 step) to 61 s (4 steps) on 16 vCPUs, summing to 3.4 min."]}}